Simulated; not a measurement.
{"formula": "C8H16O6S4Sn", "space_group": "C2/c", "property": "electric field gradients and quadrupole couplings", "method": {"name": "r²SCAN+rVV10", "program": "dft", "known_error": "In our tests on 74 crystals, 83 quadrupole couplings of various elements lay typically 10% from the measured ones, and within 25% four times in five, though small ones can be far off."}, "notes": ["The gradients are for atoms at rest. Vzz is the tensor's principal value of largest size. A coupling is the size of eQVzz/h, for the isotope's tabulated quadrupole moment Q (Stone, IAEA, INDC(NDS)-0833, 2021). A site's number counts its element's sites in the structure's order.", "Spin–orbit coupling is left out, which can move the gradients at and beside Sn. In our tests it moved some heavy elements' by next to nothing, and Bi's in Bi₂Se₃ by over half.", "Our tests had no ²H. Where water or a CH₃, NH₃ or NH₄ group turns, a measured coupling is an average, and can be far smaller.", "The remaining notes are on the crystal's structure and ground state.", "In a crystal of molecules, the gap in r²SCAN+rVV10 was typically 35 to 45% narrower than by G₀W₀ in our tests."], "caution": "Some of these results are doubtful; see the notes after them.", "structure": {"cell": {"a": 13.335, "b": 8.088, "c": 14.622, "beta": 106.19}, "sites": [["Sn", "4e", 0, 0.1978, 0.25], ["H", "8f", 0.0997, 0.1525, 0.5342], ["H", "8f", 0.0969, 0.4202, 0.7563], ["H", "8f", 0.13, 0.2186, 0.7211], ["H", "8f", 0.1363, 0.3984, 0.6496], ["H", "8f", 0.1468, 0.2022, 0.0543], ["H", "8f", 0.198, 0.1468, 0.4743], ["H", "8f", 0.2219, 0.3719, 0.9275], ["H", "8f", 0.2551, 0.3305, 0.1137], ["C", "8f", 0.0934, 0.3495, 0.4362], ["C", "8f", 0.1148, 0.1687, 0.4651], ["C", "8f", 0.1458, 0.3509, 0.7213], ["C", "8f", 0.2262, 0.204, 0.1014], ["O", "8f", 0.0375, 0.3861, 0.3508], ["O", "8f", 0.1333, 0.4553, 0.4955], ["O", "8f", 0.1615, 0.2425, 0.2548], ["S", "8f", 0.0413, 0.0101, 0.3853], ["S", "8f", 0.2227, 0.1149, 0.2117]], "relaxed_in": "r²SCAN+rVV10", "starting_structure": "a measured one from the Crystallography Open Database"}, "values": {"sites": {"Sn": {"Vzz_1e21_V_per_m2": 15.6, "asymmetry": 0.78}, "H1": {"Vzz_1e21_V_per_m2": 2.72, "asymmetry": 0.04, "isotope": "2H", "quadrupole_coupling_size_MHz": 0.188, "highest_NQR_line_MHz": 0.143}, "H2": {"Vzz_1e21_V_per_m2": 2.71, "asymmetry": 0.05, "isotope": "2H", "quadrupole_coupling_size_MHz": 0.187, "highest_NQR_line_MHz": 0.143}, "H3": {"Vzz_1e21_V_per_m2": 2.77, "asymmetry": 0.04, "isotope": "2H", "quadrupole_coupling_size_MHz": 0.191, "highest_NQR_line_MHz": 0.146}, "H4": {"Vzz_1e21_V_per_m2": 2.61, "asymmetry": 0.05, "isotope": "2H", "quadrupole_coupling_size_MHz": 0.18, "highest_NQR_line_MHz": 0.138}, "H5": {"Vzz_1e21_V_per_m2": 2.77, "asymmetry": 0.04, "isotope": "2H", "quadrupole_coupling_size_MHz": 0.191, "highest_NQR_line_MHz": 0.146}, "H6": {"Vzz_1e21_V_per_m2": 2.63, "asymmetry": 0.05, "isotope": "2H", "quadrupole_coupling_size_MHz": 0.182, "highest_NQR_line_MHz": 0.139}, "H7": {"Vzz_1e21_V_per_m2": 2.55, "asymmetry": 0.05, "isotope": "2H", "quadrupole_coupling_size_MHz": 0.177, "highest_NQR_line_MHz": 0.135}, "H8": {"Vzz_1e21_V_per_m2": 2.75, "asymmetry": 0.05, "isotope": "2H", "quadrupole_coupling_size_MHz": 0.19, "highest_NQR_line_MHz": 0.145}, "C1": {"Vzz_1e21_V_per_m2": 3.7, "asymmetry": 0.56}, "C2": {"Vzz_1e21_V_per_m2": 2.75, "asymmetry": 0.39}, "C3": {"Vzz_1e21_V_per_m2": 2.85, "asymmetry": 0.1}, "C4": {"Vzz_1e21_V_per_m2": 2.59, "asymmetry": 0.05}, "O1": {"Vzz_1e21_V_per_m2": 10.7, "asymmetry": 0.41, "Vzz_axis": "at 12° to its shortest bond (to C)", "isotope": "17O", "quadrupole_coupling_size_MHz": 6.63, "highest_NQR_line_MHz": 1.93}, "O2": {"Vzz_1e21_V_per_m2": -14.0, "asymmetry": 0.21, "Vzz_axis": "at 90° to its shortest bond (to C)", "isotope": "17O", "quadrupole_coupling_size_MHz": 8.68, "highest_NQR_line_MHz": 2.58}, "O3": {"Vzz_1e21_V_per_m2": 16.6, "asymmetry": 0.31, "Vzz_axis": "towards a neighbouring S", "isotope": "17O", "quadrupole_coupling_size_MHz": 10.3, "highest_NQR_line_MHz": 3.03}, "S1": {"Vzz_1e21_V_per_m2": -19.3, "asymmetry": 0.85, "isotope": "33S", "quadrupole_coupling_size_MHz": 32.4, "highest_NQR_line_MHz": 18.0}, "S2": {"Vzz_1e21_V_per_m2": -21.6, "asymmetry": 0.58, "isotope": "33S", "quadrupole_coupling_size_MHz": 36.3, "highest_NQR_line_MHz": 19.1}}}, "ground_state": {"method": "r²SCAN+rVV10", "program": "dft", "energy_above_hull_meV_per_atom": 171, "magnetic_order": "none"}, "notes_on_the_results": {"notes": ["By Löwdin's projections, O1's p orbital along the axis of Vzz holds 1.42 electrons, and the two across it 1.71 each on average; O2's p orbital along the axis of Vzz holds 1.82 electrons, and the two across it 1.49 each on average; O3's p orbital along the axis of Vzz holds 1.35 electrons, and the two across it 1.81 each on average. These counts move charge from anions to cations, so they compare only between sites with like neighbours, and to about 0.03 electron. In our tests such counts followed large changes of a gradient, but not always those of about 10%.", "Where the asymmetry is near 1, Vzz's sign and axis say little."]}, "run_times": {"this_property": ["r²SCAN+rVV10 single point with electric field gradients (70 atoms, 64 k-points): 13 s on 16 vCPUs (AMD EPYC).", "r²SCAN+rVV10 single point (70 atoms, 64 k-points): 51 s on 16 vCPUs (Intel Xeon).", "Together these used 17 vCPU-minutes."]}}